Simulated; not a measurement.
{"formula": "GaPCl", "space_group": "R-3m", "property": "refractive index and optical absorption", "method": {"name": "r²SCAN+rVV10 by independent particles, moved to HSE06's gap, without excitons, local fields, phonons or spin–orbit coupling", "program": "dft", "known_error": "In our tests on 54 crystals with direct gaps over 1.2 eV, it missed the refractive index measured below the gap by 3% on average, while Abbe numbers were about a quarter too high, and absorption near the edge was often only half the measured."}, "notes": ["Local fields would lower the index and the absorption most for light polarised perpendicular to its layers. In our tests on four layered semiconductors, that index less the one within the layers was 0.2 to 0.6 too high, so a large birefringence may be half the real one, and a small one many times too small or of the wrong sign.", "The onsets share the error of HSE06's gap. In our tests on 150 semiconductors to which it gave 1 to 4 eV, HSE06 missed the measured gap by 0.3 eV on average, and was up to about 1 eV too narrow in ionic ones.", "Coordinates of k are in the reciprocal axes of the conventional cell.", "The remaining notes are on the crystal's structure and ground state.", "The gap in r²SCAN+rVV10 is typically 20 to 30% too narrow, by our tests."], "caution": "Some of these results are doubtful; see the notes after them.", "structure": {"cell": {"a": 3.881, "c": 32.552}, "sites": [["Ga", "6c", 0, 0, 0.2248], ["P", "6c", 0, 0, 0.4662], ["Cl", "6c", 0, 0, 0.2901]], "relaxed_in": "r²SCAN+rVV10", "starting_structure": "a calculated one from the Alexandria database"}, "values": {"refractive_index_at_long_wavelengths": 2.37, "electronic_permittivity": 5.64, "refractive_index_at_589_nm": 2.53, "refractive_index_at_589_nm_by_polarisation": {"across c": 2.55, "along c": 2.5}, "birefringence_at_long_wavelengths": 0.021, "birefringence_at_589_nm": 0.045, "abbe_number": null, "onset_of_direct_absorption_at_1_per_μm_eV": 2.96, "onset_above_band_gap_eV": 1.24, "onset_of_direct_absorption_at_10_per_μm_eV": 3.78, "direct_absorption_at_589_nm_per_μm": 0.19, "efficiency_of_an_ideal_solar_cell_0.5_μm_thick_by_direct_absorption_percent": 6.9}, "ground_state": {"method": "r²SCAN+rVV10", "program": "dft", "energy_above_hull_meV_per_atom": 36, "magnetic_order": "none"}, "notes_on_the_results": {"notes": ["Every transition is moved up by 0.50 eV, which makes the least direct gap 1.72 eV, as in HSE06. That is also its band gap.", "The transition across r²SCAN+rVV10's least direct gap, at the zone-boundary point k = (0, 0, 1.5), is forbidden or nearly so: its Kane energy 2|p|²/m is under 0.01 eV. The first transition at that point whose mean Kane energy is 1 eV or more lies 1.33 eV higher.", "Direct absorption that is under 1 per μm, but can still matter in a thick piece, begins at the least direct gap of 1.72 eV.", "Some polarisation reaches 1 per μm at 2.92 eV, and at 3.96 eV all of them do, a spread of 1.04 eV. By axis, it is first reached at 2.92 eV across c and 3.96 eV along c.", "Up to 9 eV, the mean ε₂, smoothed by 0.1 eV, has peaks of 7.9 at 4.2 eV, 15 at 5.7 eV, 9.1 at 7.0 eV and 5.0 at 8.4 eV.", "Light of 589 nm lies above the direct gap, so the index there is the real part of a complex one, which we haven't tested and which can change fast with the wavelength. The mean index rises by 0.1254 from 656 to 486 nm, for an Abbe number of 12.2, which doesn't count, since the crystal absorbs at or near those wavelengths.", "Sunlight (AM1.5G) offers 21.9 mA/cm² above the band gap of 1.72 eV, of which a film 500 nm thick on a mirror, with no reflection at its front, absorbs 5.4. With only the radiative loss of a perfect absorber with that gap, a film's efficiency would be 6.9%.", "The remaining notes are on the crystal's structure and ground state.", "The crystal's relaxation began in space group C2/m with 6 atoms in the primitive cell, and ended within 0.03 Å of the higher symmetry of space group R-3m."]}, "run_times": {"this_property": ["HSE06 single point with band energies (6 atoms, 98 k-points, bands at 5 k-points): 18 s on 16 vCPUs (Intel Xeon).", "r²SCAN+rVV10 single point with independent-particle optics (6 atoms, 120 k-points, 52 bands, k·p interpolation between the k-points): 36 s on 4 vCPUs (Intel Xeon).", "r²SCAN+rVV10 single point with independent-particle optics (6 atoms, 120 k-points, 1 k-point for the optics, 10 empty bands): 18 s on 4 vCPUs (Intel Xeon).", "Together these used 8.4 vCPU-minutes."]}}